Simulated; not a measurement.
{"title": "The residual resistivity of RhSi (MnP type) with a long-range order of 0.90", "composition, at.%": {"Si": 50.0, "Rh": 50.0}, "the perfect crystal": "RhSi (MnP type), Pnma (62)", "series": ["The residual resistivity of RhSi (MnP type) as it loses its order", "The residual resistivity of silicides with a long-range order of about 0.9"], "method": "The Kubo–Greenwood formula, summed by our own script on the levels and velocities of plane-wave PAW DFT in VASP 6.6.1, in r²SCAN, PBEsol and LDA, all on structures that PBEsol relaxed at 400 eV on 2×2×2 k-points. Each method has one self-consistent run on each cell, on 8 other inequivalent k-points, at 400 eV, with a Gaussian smearing of 0.1 eV and the PBE PAW datasets Si and Rh. The runs have no spin, and no moments were tried. A periodic cell conducts perfectly by itself, so each one's conductivity, as a mean over directions, was summed with an added scattering rate η of 0.1 to 0.5 eV (a Lorentzian's half width), and fitted to 1/(ρ + aη) + cη. The result is the cells' mean ρ, and the extrapolation is our own. The atoms are at rest, so it leaves out phonons, as well as grain boundaries, surfaces, spin–orbit coupling and localisation beyond the cell.", "structures found by": "Three supercells of different shapes each had 100 Si and 100 Rh sites. In each, 5 random atoms of each element swapped places. The long-range order is 1 less the shares of each element's sites that hold the other, so that 0 is random. Each cell was shaken and relaxed on the learned potential PET-MAD, and PBEsol then relaxed its atoms and its cell. The disorder is frozen in, and wasn't annealed. We didn't calculate whether the crystal would hold so much, or would hold it in this form, so a real film may instead have other defects, clusters or a second phase.", "our tests": "We compared about 680 of our results with about 3 defects for each 100 sites, in PBEsol, with the dilute limit by another method and program, which they needn't match exactly. In hosts with ample carriers, about 530 defects with no spin gave a median of 0.99 times that limit, with four fifths between 0.78 and 1.22 times, and all between 0.3 and 2.5. Another 70 weak scatterers, whose limit is under 5 µΩ·cm, gave 0.8 to 2.3 times, and 34 that were run with spin 0.2 to 1.9. In semimetals and other hosts with few carriers, 46 gave 0.1 to 3.3 times. That leaves out the cases that we call unresolved and ten whose guests lay in another place, and no larger amount was compared. The functionals share these errors, so their spread is no bound on them.", "lab check": "This method narrowly passed its lab check on crystals. r²SCAN (or PBEsol, for three with moments) was off by a factor of 1.32 on average, where our limit for passing is 1.35, against the measured residual resistivities of 21 crystals with 2 to 26% of vacancies or solutes. It gave 0.6 to 1.3 times the measured value, but 3.5 times for one nitride whose perfect crystal is unstable. It put in the right order all ten pairs that differ only in amount, and whose measured values differ by over 20%. None had interstitials or exchanged atoms, and none was of NiAl, TiN, Ru, Mo, Rh or Ir.", "doubts": ["The perfect crystal should give zero, but gives 27 µΩ·cm in r²SCAN, 32 µΩ·cm in PBEsol and 32 µΩ·cm in LDA, as the fit can take low transitions between a crystal's own bands for scattering. This value may be too high by about as much.", "Some of these results are doubtful; see the notes after them."], "results": {"r²SCAN": {"the residual resistivity, in µΩ·cm": 250, "the same from each cell alone, µΩ·cm": [248, 233, 268], "the same from η of 0.2 to 0.6 eV, µΩ·cm": 259, "the same for the perfect crystal, which should give zero, µΩ·cm": 26.9, "states at the Fermi level, per eV and atom": 0.32, "the perfect crystal's states there": 0.26, "energy over the perfect crystal, eV per atom": 0.131}, "PBEsol": {"the residual resistivity, in µΩ·cm": 240, "the same from each cell alone, µΩ·cm": [235, 227, 257], "the same from η of 0.2 to 0.6 eV, µΩ·cm": 248, "the same for the perfect crystal, which should give zero, µΩ·cm": 31.8, "states at the Fermi level, per eV and atom": 0.36, "the perfect crystal's states there": 0.28, "energy over the perfect crystal, eV per atom": 0.129}, "LDA": {"the residual resistivity, in µΩ·cm": 238, "the same from each cell alone, µΩ·cm": [234, 226, 254], "the same from η of 0.2 to 0.6 eV, µΩ·cm": 246, "the same for the perfect crystal, which should give zero, µΩ·cm": 31.9, "states at the Fermi level, per eV and atom": 0.36, "the perfect crystal's states there": 0.29, "energy over the perfect crystal, eV per atom": 0.13}}, "the methods' range, as % of their mean": 5, "each element's rough share of the states at the Fermi level within the atoms' spheres, in r²SCAN, %": {"Si": 11, "Rh": 89}, "the relaxed cells, in PBEsol": {"density, g/cm³": 7.92, "the perfect crystal's density, g/cm³": 8.05, "swelling over the perfect crystal with as many sites, % by volume (unsure by 0.5 points or more)": 1.7, "the largest principal strain of any cell against the perfect crystal, at equal volumes, % (unsure by up to 2 points)": 4.5, "rms move of the atoms from their sites, Å": 0.21, "shortest and typical distance from an atom of the first element to the nearest of the second, Å": {"Rh–Rh": [2.49, 2.81], "Rh–Si": [2.22, 2.38], "Si–Si": [2.37, 2.64]}}, "the first cell": {"vectors, Å": [[-5.456, 12.88, -0.029], [-10.999, -6.464, -6.21], [-5.51, -3.272, 12.478]], "atoms, Å": [["Si", -7.31, -2.48, -0.51], ["Si", -9.79, -2.39, -3.08], ["Si", -12.09, -3.96, 8.87], ["Si", -7.23, 0.74, -0.42], ["Si", -14.78, -0.83, 6.59], ["Si", -11.92, -0.71, 9.13], ["Si", -12.7, 0.65, 5.82], ["Si", -14.64, 2.44, 0.45], ["Si", -15.5, 0.62, 3.43], ["Si", -11.98, 2.3, 2.59], ["Si", -7.2, 4.06, -0.29], ["Si", -14.61, 2.24, 6.48], ["Si", -12.01, 2.33, 8.99], ["Si", -12.71, 3.94, 5.72], ["Si", -14.76, 5.61, 0.42], ["Si", -15.39, 3.95, 3.58], ["Si", -11.94, 5.65, 2.85], ["Si", -7.26, 7.27, -0.42], ["Si", -14.6, 5.64, 6.72], ["Si", -9.91, 7.08, -2.61], ["Si", -12.06, 5.58, 8.79], ["Si", -16.82, 3.13, 7.18], ["Si", -12.69, 7.31, 5.77], ["Si", -9.15, -4.08, 0.53], ["Si", -9.94, -5.46, 3.44], ["Si", -12.0, 8.89, 2.66], ["Si", -7.24, 10.39, -0.46], ["Si", -9.18, -3.87, 6.59], ["Si", -10.09, -5.74, 9.59], ["Si", -11.95, 8.87, 8.93], ["Si", -7.2, -2.35, 5.92], ["Si", -9.25, -0.85, 0.24], ["Si", -9.97, -2.4, 3.42], ["Si", -6.48, -0.84, 2.72], ["Si", -1.86, 0.59, -0.39], ["Si", -9.24, -0.81, 6.61], ["Si", -10.0, -2.47, 9.82], ["Si", -6.52, -0.79, 9.01], ["Si", -16.66, -7.39, 5.26], ["Si", -7.18, 0.72, 5.89], ["Si", -9.21, 2.42, 0.66], ["Si", -10.0, 0.65, 3.44], ["Si", -6.52, 2.32, 2.66], ["Si", -7.4, 0.91, 12.1], ["Si", -9.29, 2.25, 6.55], ["Si", -9.95, 0.79, 9.83], ["Si", -6.5, 2.32, 9.09], ["Si", -7.19, 3.78, 5.8], ["Si", -9.23, 5.63, 0.43], ["Si", -10.04, 3.86, 3.58], ["Si", -6.34, 5.68, 2.62], ["Si", -8.29, 5.66, 4.15], ["Si", -18.28, -2.45, 5.87], ["Si", -9.29, 5.56, 6.98], ["Si", -10.04, 3.96, 9.65], ["Si", -7.21, 7.42, 5.82], ["Si", -9.32, 8.81, 0.31], ["Si", -10.04, 7.41, 3.52], ["Si", -6.5, 8.91, 2.75], ["Si", -18.29, 0.63, 5.76], ["Si", -9.27, 8.96, 6.62], ["Si", -10.03, 7.14, 9.65], ["Si", -17.49, 2.41, 2.74], ["Si", -18.19, 4.04, -0.31], ["Si", -3.83, -0.93, 0.3], ["Si", -4.51, -2.38, 3.44], ["Si", -17.47, 5.54, -3.54], ["Si", -18.41, 3.93, 5.59], ["Si", -3.73, -0.8, 6.65], ["Si", -4.44, -2.44, 9.86], ["Si", -17.41, 5.72, 2.67], ["Si", -16.52, 6.25, 5.13], ["Si", -12.72, -5.76, -0.38], ["Si", -3.69, 2.39, 0.52], ["Si", -4.46, 0.72, 3.46], ["Si", -12.26, -4.09, -3.81], ["Si", -11.01, -3.78, -1.15], ["Si", -12.96, -5.27, 6.29], ["Si", -14.66, -4.16, 0.39], ["Si", -15.41, -5.62, 3.68], ["Si", -12.07, -4.0, 2.76], ["Si", -12.92, -2.33, -0.37], ["Si", -3.83, 5.74, 0.42], ["Si", -4.5, 3.98, 3.56], ["Si", -11.91, -0.77, -3.64], ["Si", -12.8, -2.48, 6.04], ["Si", -14.93, -0.85, 0.41], ["Si", -15.53, -2.48, 3.48], ["Si", -12.05, -0.92, 2.74], ["Si", -12.71, 0.71, -0.42], ["Si", -14.79, 2.38, -5.93], ["Si", -15.49, 0.85, -2.66], ["Si", -11.97, 2.39, -3.46], ["Si", -12.71, 4.04, -0.29], ["Si", -20.26, 2.25, 6.57], ["Si", -15.45, 3.98, -2.78], ["Si", -11.98, 5.19, -3.28], ["Si", -12.71, 7.21, -0.39], ["Si", -14.45, -7.18, 6.98], ["Si", -9.99, -5.85, -2.84], ["Rh", -14.6, -4.22, 7.54], ["Rh", -7.53, -2.94, -3.83], ["Rh", -8.29, -0.84, -1.98], ["Rh", -11.02, -2.73, -5.2], ["Rh", -5.57, -0.92, -1.34], ["Rh", -10.22, 0.92, -2.69], ["Rh", -13.64, -2.0, 8.3], ["Rh", -8.26, 2.47, -1.6], ["Rh", -16.52, -2.3, 7.37], ["Rh", -5.44, 2.44, -1.19], ["Rh", -13.71, 0.66, 1.84], ["Rh", -13.74, 2.23, 4.29], ["Rh", -16.4, 1.02, 1.15], ["Rh", -11.01, 2.21, 4.92], ["Rh", -10.16, 3.73, -2.8], ["Rh", -13.68, 0.79, 8.06], ["Rh", -8.26, 5.59, -1.8], ["Rh", -16.52, 0.77, 7.25], ["Rh", -5.53, 5.7, -1.23], ["Rh", -13.67, 4.09, 1.94], ["Rh", -13.8, 5.62, 4.42], ["Rh", -16.43, 4.01, 1.35], ["Rh", -10.74, 5.65, 5.0], ["Rh", -13.77, 3.82, 8.05], ["Rh", -8.3, 8.85, -1.96], ["Rh", -11.05, 5.56, 11.11], ["Rh", -13.65, 7.13, 1.91], ["Rh", -8.24, -3.88, 4.35], ["Rh", -10.97, -5.51, 1.19], ["Rh", -10.98, 9.0, 4.99], ["Rh", -13.64, 7.36, 8.04], ["Rh", -8.32, -4.19, 10.56], ["Rh", -10.84, -5.34, 7.31], ["Rh", -11.02, 8.74, 11.18], ["Rh", -8.24, -2.34, 1.79], ["Rh", -8.24, -0.84, 4.38], ["Rh", -11.0, -2.53, 1.15], ["Rh", -5.49, -0.81, 5.0], ["Rh", -8.21, -2.34, 8.17], ["Rh", -8.14, -0.88, 10.73], ["Rh", -10.95, -2.33, 7.54], ["Rh", -8.22, 0.63, 1.84], ["Rh", -8.24, 2.23, 4.32], ["Rh", -10.97, 0.53, 1.2], ["Rh", -5.42, 2.26, 4.93], ["Rh", -8.21, 0.76, 8.16], ["Rh", -8.31, 2.48, 10.61], ["Rh", -10.95, 0.72, 7.5], ["Rh", -16.55, -4.05, 5.09], ["Rh", -8.19, 4.19, 2.06], ["Rh", -10.93, 4.11, 1.36], ["Rh", -5.78, 5.61, 5.04], ["Rh", -17.35, -0.88, 2.5], ["Rh", -8.22, 3.72, 8.0], ["Rh", -8.29, 5.53, 10.5], ["Rh", -11.0, 3.86, 7.41], ["Rh", -16.55, -0.91, 4.95], ["Rh", -8.22, 7.2, 1.95], ["Rh", -8.25, 8.98, 4.37], ["Rh", -10.95, 7.23, 1.26], ["Rh", -16.48, 2.51, -1.24], ["Rh", -8.21, 7.39, 7.98], ["Rh", -19.28, 2.19, 4.3], ["Rh", -10.94, 7.28, 7.42], ["Rh", -16.52, 2.34, 4.92], ["Rh", -8.23, 10.4, 1.78], ["Rh", -2.76, -0.87, 4.37], ["Rh", -5.53, -2.45, 1.19], ["Rh", -16.49, 5.54, -1.24], ["Rh", -19.17, 4.05, 1.97], ["Rh", -13.47, -6.93, 4.61], ["Rh", -5.46, -2.31, 7.59], ["Rh", -2.72, 0.57, 1.85], ["Rh", -13.56, -4.1, -1.85], ["Rh", -5.46, 0.73, 1.21], ["Rh", -13.69, -5.68, 1.96], ["Rh", -13.77, -3.98, 4.45], ["Rh", -5.43, 0.76, 7.58], ["Rh", -11.0, -3.91, 4.94], ["Rh", -13.74, -2.26, -4.31], ["Rh", -13.85, -0.78, -1.88], ["Rh", -5.46, 3.95, 1.3], ["Rh", -11.05, -1.15, -1.34], ["Rh", -13.76, -2.45, 1.85], ["Rh", -13.78, -0.99, 4.41], ["Rh", -16.44, -2.8, 1.2], ["Rh", -11.02, -0.93, 4.97], ["Rh", -13.76, 0.88, -4.36], ["Rh", -13.72, 2.44, -1.81], ["Rh", -5.51, 7.38, 1.24], ["Rh", -11.05, 2.44, -0.83], ["Rh", -13.72, 3.95, -4.42], ["Rh", -13.78, 5.58, -1.82], ["Rh", -5.48, 10.42, 1.18], ["Rh", -11.02, 5.66, -1.14], ["Rh", -16.38, 5.04, 8.22], ["Rh", -13.57, 6.98, -4.46], ["Rh", -8.61, -4.25, -1.79], ["Rh", -10.96, -5.63, -5.07], ["Rh", -11.09, 8.84, -1.37]]}, "notes_on_the_results": {"doubts": ["The perfect crystal has few or slow carriers, which so few k-points sample poorly, so with few or weak defects the value may be off severalfold.", "A cell changed its shape by 4%, which a film's surroundings might not allow."]}, "run_times": ["relaxations with the learned potential PET-MAD, and not DFT, 4 runs (200 atoms): 24 to 52 s each on 4 vCPUs (Intel Xeon).", "PBEsol relaxation, in VASP, 8 runs (200 atoms): 1,104 to 5,103 s each on 32 vCPUs (AMD EPYC, Intel Xeon).", "r²SCAN single point with optical matrix elements, in VASP, 6 runs (200 atoms): 1,760 to 2,945 s each on 32 vCPUs (AMD EPYC, Intel Xeon).", "PBEsol single point with optical matrix elements, in VASP, 6 runs (200 atoms): 848 to 2,467 s each on 32 vCPUs (AMD EPYC, Intel Xeon).", "LDA single point with optical matrix elements, in VASP, 6 runs (200 atoms): 1,538 to 3,395 s each on 32 vCPUs (AMD EPYC, Intel Xeon)."]}